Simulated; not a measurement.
{"formula": "CuWO4", "space_group": "P-1", "property": "the elastic constants, and the bulk, shear and Young's moduli", "method": {"name": "small strains, starting from the crystal as relaxed in rev-vdW-DF2", "program": "VASP 6.6.1", "run_in": "rev-vdW-DF2", "as_run": ["VASP strained the relaxed crystal, in rev-vdW-DF2."], "by_quantity": ["bulk modulus: rev-vdW-DF2, Hill's mean"], "in_general": "The cell is strained slightly along each independent direction, its atoms are relaxed, and the elastic constants are read from the stresses, in the ground state's own method and magnetic order. The moduli are Hill's means for a dense polycrystal at 0 K. They say how a perfect crystal gives at first, and nothing of when it yields or breaks. Our DFT code, VASP or ABINIT gives the forces and stresses, and our own scripts fit the constants to them. Outside our DFT code they also relax the atoms, and they correct VASP's stress for its cutoff."}, "notes": ["VASP strained the relaxed crystal, in rev-vdW-DF2."], "caution": "Some of these results are doubtful; see the notes after them.", "values": {"bulk_modulus_in_GPa": 106, "shear_modulus_in_GPa": 52, "Young's_modulus_in_GPa": 135}, "structure": {"cell": {"a": 4.718, "b": 4.904, "c": 5.925, "alpha": 87.56, "beta": 82.2, "gamma": 86.93}, "sites": [["Cu", "2i", 0.0045, 0.2503, 0.3422], ["W", "2i", 0.4816, 0.2537, 0.829], ["O", "2i", 0.2322, 0.9053, 0.3803], ["O", "2i", 0.251, 0.4295, 0.649], ["O", "2i", 0.2821, 0.9471, 0.9124], ["O", "2i", 0.2852, 0.4296, 0.1193]], "relaxed_in": "rev-vdW-DF2", "starting_structure": "a measured one from the Crystallography Open Database"}, "notes_on_the_results": {"notes": ["Elastic constants in GPa (atoms relaxed under strains of about 1%, x along a and y in the plane of a and b): C₁₁ = 169, C₁₂ = 102, C₁₃ = 94.9, C₂₂ = 276, C₂₃ = 102, C₃₃ = 176, C₄₄ = 70.6, C₅₅ = 51.0, C₆₆ = 70.9, C₁₄ = −6.6, C₁₅ = −47.4, C₁₆ = −35.0, C₂₄ = −22.0, C₂₅ = −19.0, C₂₆ = −54.1, C₃₄ = −26.1, C₃₅ = −46.4, C₃₆ = −12.3, C₄₅ = 5.5, C₄₆ = 0.7, C₅₆ = −3.0.", "A polycrystal, by Hill's mean: bulk modulus 106 GPa, shear modulus 52.3 GPa, Young's modulus 135 GPa, Poisson's ratio 0.29. The crystal is so anisotropic that the mean is only a rough guide, since Reuss's and Voigt's bounds put the bulk modulus between 76.5 and 135 GPa."]}, "run_times": {"this_calculation": ["The learned potential PET-OMat, finite-difference Hessian to precondition DFT's relaxation, 13 runs (24 atoms): 10 to 16 s each on 4 vCPUs (Intel Xeon), summing to 2.7 min.", "VASP, rev-vdW-DF2 relaxation in a fixed cell for the elastic constants, 13 runs (24 atoms, 210 k-points, spin-polarised): from 20 min (2 steps) to 71 min (4 steps) on 32 vCPUs, summing to 10 h.", "Together these used 322 vCPU-hours."]}}